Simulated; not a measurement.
{"material": "Ti(0001) on NiSi(210) (MnP structure)", "family": "metal films on ceramics with which they would react", "design": {"metal": "Ti(0001)", "substrate": "NiSi(210)"}, "interface": "Ti(0001) on NiSi(210) (MnP structure)", "metal_structure": "hcp", "model": "A clean film on a clean face, at 0 K. It is strained to a common cell with at least six of its atoms to a layer, and never to a smaller one or a multiple of that, even where the two lattices match, so it usually meets the face at many different sites. The work of adhesion is the work to part them, or twice the metal's surface energy if that is less. The contact angle follows from it by the Young–Dupré equation.", "method": "r²SCAN+rVV10 with PAW at 450 eV, in the DFT code. The learned potential PET-MAD searched for the face's reconstruction and the film's placing, and DFT relaxed the lowest that it found, with the ceramic's lower half held and the film's outer layers rigid. There is no dipole correction. Each material's crystal and surface energy, and an insulator's band edges, were calculated once beforehand, and aren't among this design's timed runs.", "check_against_measurements": {"summary": "This method failed its check. On 45 pairs that would react, changes in the work of adhesion were 1.3 J/m² from those of liquid drops, mostly read at second hand, where 0.45 was allowed and predicting none gives 0.94. Under half of the large changes had the right sign. The drops' works were divided by 0.78, for temperature. A real drop lies on the products of its reaction, while this film lies on the unreacted crystal. The angle was not scored, and the height and any barrier are unchecked.", "properties": {}}, "work_of_adhesion_J_per_m2": 4.16, "work_to_part_J_per_m2": 4.16, "work_to_part_before_sides_relax_J_per_m2": 4.99, "work_to_part_by_PET_MAD_J_per_m2": 3.84, "given_back_as_sides_relax_J_per_m2": {"film": 0.35, "ceramic": 0.47}, "contact_angle_degrees": 43, "metal_surface_energy_J_per_m2": 2.4, "ceramic_surface_energy_mean_of_both_faces_J_per_m2": 2.23, "first_layer_above_highest_ceramic_atom_angstrom": 1.64, "first_layer_to_nearest_ceramic_atom": {"Ti–Si": {"least_angstrom": 2.42, "mean_angstrom": 2.61, "film_atoms": 19, "film_atoms_near_the_least": 18, "near_means_within_angstrom": 0.35}, "Ti–Ni": {"least_angstrom": 2.49, "mean_angstrom": 2.64, "film_atoms": 19, "film_atoms_near_the_least": 19, "near_means_within_angstrom": 0.35}}, "in_the_top_angstrom_of_a_cell_of_the_bare_face": "2 Si and 2 Ni", "area_angstrom2": 139.9, "film_principal_strains": [0.0407, -0.0473], "angle_as_laid_between_film_shortest_in_plane_bond_and_face_shortest_repeat_degrees": 8.6, "k_mesh": [3, 2, 1], "crystals": ["NiSi is indexed in Pnma, with a = 5.106 Å, b = 3.337 Å, c = 5.549 Å, as DFT relaxed it. It started from the Crystallography Open Database's entry 2300558, which PET-MAD relaxed first."], "structure_relaxed_by_PET_MAD": {"cell_angstrom": [[-8.403, 5.549, 0.0], [-8.403, -11.098, 0.0], [0.0, 0.0, 29.142]], "elements": ["Si", "Si", "Si", "Si", "Si", "Si", "Ni", "Ni", "Ni", "Ni", "Ni", "Ni", "Ni", "Ni", "Ni", "Ni", "Ni", "Ni", "Si", "Si", "Si", "Si", "Si", "Si", "Si", "Si", "Si", "Si", "Si", "Si", "Ni", "Ni", "Ni", "Ni", "Ni", "Ni", "Ni", "Ni", "Ni", "Ni", "Ni", "Ni", "Si", "Si", "Si", "Si", "Si", "Si", "Si", "Si", "Si", "Si", "Si", "Si", "Ni", "Ni", "Ni", "Ni", "Ni", "Ni", "Ni", "Ni", "Ni", "Ni", "Ni", "Ni", "Si", "Si", "Si", "Si", "Si", "Si", "Si", "Si", "Si", "Si", "Si", "Si", "Ni", "Ni", "Ni", "Ni", "Ni", "Ni", "Ni", "Ni", "Ni", "Ni", "Ni", "Ni", "Si", "Si", "Si", "Si", "Si", "Si", "Si", "Si", "Si", "Si", "Si", "Si", "Ni", "Ni", "Ni", "Ni", "Ni", "Ni", "Ni", "Ni", "Ni", "Ni", "Ni", "Ni", "Si", "Si", "Si", "Si", "Si", "Si", "Ti", "Ti", "Ti", "Ti", "Ti", "Ti", "Ti", "Ti", "Ti", "Ti", "Ti", "Ti", "Ti", "Ti", "Ti", "Ti", "Ti", "Ti", "Ti", "Ti", "Ti", "Ti", "Ti", "Ti", "Ti", "Ti", "Ti", "Ti", "Ti", "Ti", "Ti", "Ti", "Ti", "Ti", "Ti", "Ti", "Ti", "Ti", "Ti", "Ti", "Ti", "Ti", "Ti", "Ti", "Ti", "Ti", "Ti", "Ti", "Ti", "Ti", "Ti", "Ti", "Ti", "Ti", "Ti", "Ti", "Ti", "Ti", "Ti", "Ti", "Ti", "Ti", "Ti", "Ti", "Ti", "Ti", "Ti", "Ti", "Ti", "Ti", "Ti", "Ti", "Ti", "Ti", "Ti", "Ti"], "positions_angstrom": [[-11.058, -3.52, 5.5], [-11.058, -9.069, 5.5], [-11.058, 2.029, 5.5], [-15.26, -4.805, 5.5], [-6.857, 0.744, 5.5], [-6.857, -4.805, 5.5], [-13.059, -4.523, 5.808], [-4.656, 1.026, 5.808], [-4.656, -4.523, 5.808], [-8.858, -3.802, 5.809], [-8.858, -9.351, 5.809], [-8.858, 1.747, 5.809], [-5.926, -6.468, 6.818], [-14.329, -6.468, 6.818], [-5.926, -0.919, 6.818], [-10.128, -1.857, 6.818], [-10.128, -7.406, 6.818], [-1.725, -1.857, 6.818], [-7.805, -7.725, 6.86], [-7.805, 3.372, 6.86], [-7.805, -2.176, 6.86], [-12.006, -0.599, 6.86], [-12.006, -6.148, 6.86], [-3.604, -0.599, 6.86], [-13.883, -3.147, 7.312], [-5.48, 2.402, 7.312], [-5.48, -3.147, 7.312], [-9.682, -5.179, 7.312], [-1.278, 0.37, 7.312], [-9.682, 0.37, 7.312], [-15.767, -4.486, 7.772], [-7.364, 1.062, 7.772], [-7.364, -4.486, 7.772], [-11.566, -3.838, 7.771], [-3.162, 1.711, 7.771], [-3.162, -3.838, 7.771], [-8.595, -1.046, 8.78], [-8.595, -6.595, 8.78], [-8.595, 4.503, 8.78], [-12.796, -1.729, 8.78], [-12.796, -7.278, 8.78], [-4.393, -1.729, 8.78], [-10.498, -2.312, 9.03], [-10.498, -7.86, 9.03], [-2.095, -2.312, 9.03], [-6.296, -6.013, 9.03], [-14.699, -6.013, 9.03], [-6.296, -0.464, 9.03], [-8.058, -8.788, 9.457], [-8.058, 2.309, 9.457], [-8.058, -3.24, 9.457], [-12.26, -5.084, 9.457], [-3.857, 0.465, 9.457], [-3.857, -5.084, 9.457], [-9.962, -4.504, 9.715], [-9.962, -10.053, 9.715], [-9.962, 1.045, 9.715], [-14.164, -3.82, 9.715], [-5.76, 1.729, 9.715], [-5.76, -3.82, 9.715], [-11.188, -1.05, 10.77], [-11.308, -6.604, 10.825], [-2.801, -1.04, 10.762], [-7.003, -7.283, 10.768], [-7.044, 3.834, 10.868], [-7.02, -1.74, 10.828], [-13.122, -2.273, 11.051], [-13.137, -7.932, 11.04], [-4.722, -2.331, 11.149], [-8.885, -0.419, 11.039], [-8.985, -6.037, 11.086], [-0.488, -0.378, 11.072], [-10.672, -3.241, 11.458], [-10.763, -8.923, 11.496], [-10.697, 2.312, 11.471], [-14.88, -5.039, 11.526], [-6.538, 0.501, 11.537], [-6.507, -5.066, 11.506], [-12.644, -4.397, 11.752], [-4.269, 0.991, 11.776], [-4.156, -4.535, 11.746], [-8.388, -3.871, 11.728], [-8.358, -9.322, 11.805], [-8.384, 1.768, 11.792], [-5.439, -6.549, 12.788], [-13.695, -6.551, 12.722], [-5.573, -1.023, 12.843], [-9.435, -1.82, 12.739], [-9.921, -7.334, 12.741], [-9.577, 3.835, 12.77], [-7.718, -7.427, 12.94], [-7.32, 3.277, 13.238], [-7.02, -2.689, 13.092], [-11.434, -0.566, 13.003], [-11.494, -5.738, 13.118], [-3.163, -0.655, 12.981], [-13.39, -3.287, 13.637], [-4.959, 2.447, 13.644], [-4.699, -4.599, 14.251], [-8.793, -3.602, 14.587], [-9.225, -10.535, 13.548], [-8.978, 0.391, 13.524], [-15.762, -3.746, 14.447], [-6.783, 1.078, 13.998], [-6.998, -4.917, 13.966], [-11.048, -3.572, 13.747], [-11.285, -9.589, 13.848], [-10.874, 1.602, 13.662], [-9.82, -5.756, 14.702], [-8.217, 4.631, 14.868], [-7.797, -1.187, 14.676], [-12.454, -1.524, 14.808], [-12.135, -7.148, 14.776], [-4.068, -2.189, 14.462], [-10.161, -1.583, 14.939], [-9.791, -8.138, 14.844], [-1.792, -2.221, 14.976], [-6.442, -7.074, 14.867], [-14.288, -5.634, 14.722], [-4.742, 0.091, 14.659], [-9.181, 3.618, 17.152], [-3.607, -0.997, 16.731], [-3.352, -3.861, 16.456], [-6.4, -0.052, 16.602], [-6.137, -2.955, 15.793], [-5.459, -5.669, 16.702], [-9.05, 0.834, 16.2], [-8.574, -2.155, 16.9], [-8.174, -5.062, 16.647], [-7.912, -7.987, 16.766], [-11.258, -1.069, 17.09], [-10.826, -3.963, 16.358], [-10.413, -6.927, 16.964], [-9.811, -10.271, 16.31], [-13.646, -3.339, 16.398], [-12.98, -6.059, 16.903], [-3.981, 1.945, 16.431], [-15.615, -5.333, 16.866], [-6.583, 2.962, 16.006], [-2.065, -0.314, 18.978], [-4.772, 0.545, 18.911], [-4.348, -2.42, 18.864], [-7.492, 1.576, 18.645], [-6.881, -1.395, 18.995], [-6.587, -4.156, 18.684], [-10.215, 2.101, 18.977], [-9.502, -0.546, 19.009], [-9.298, -3.603, 18.959], [-8.665, -6.46, 19.039], [-12.403, 0.295, 19.086], [-11.941, -2.78, 18.927], [-11.363, -5.523, 19.046], [-10.972, -8.609, 18.951], [-6.08, -7.28, 18.917], [-14.084, -4.597, 19.007], [-13.574, -7.745, 18.839], [-8.369, -9.406, 18.99], [-7.664, 4.379, 19.156], [-9.519, 3.739, 21.329], [-3.77, -0.933, 21.329], [-3.327, -3.854, 21.329], [-6.423, -0.057, 21.329], [-5.981, -2.978, 21.329], [-5.539, -5.898, 21.329], [-9.077, 0.819, 21.329], [-8.634, -2.102, 21.329], [-8.192, -5.022, 21.329], [-7.75, -7.942, 21.329], [-11.288, -1.225, 21.329], [-10.846, -4.146, 21.329], [-10.404, -7.066, 21.329], [-9.961, -9.987, 21.329], [-13.499, -3.27, 21.329], [-13.057, -6.19, 21.329], [-4.212, 1.987, 21.329], [-15.711, -5.314, 21.329], [-6.865, 2.863, 21.329], [-2.148, -0.544, 23.642], [-4.802, 0.332, 23.642], [-4.359, -2.588, 23.642], [-7.455, 1.208, 23.642], [-7.013, -1.712, 23.642], [-6.571, -4.633, 23.642], [-10.109, 2.084, 23.642], [-9.666, -0.836, 23.642], [-9.224, -3.756, 23.642], [-8.782, -6.677, 23.642], [-12.32, 0.04, 23.642], [-11.878, -2.88, 23.642], [-11.435, -5.801, 23.642], [-10.993, -8.721, 23.642], [-6.128, -7.553, 23.642], [-14.089, -4.925, 23.642], [-13.647, -7.845, 23.642], [-8.34, -9.597, 23.642], [-7.897, 4.129, 23.642]]}, "structure_relaxed_by_DFT": {"cell_angstrom": [[-8.403, 5.549, 0.0], [-8.403, -11.098, 0.0], [0.0, 0.0, 29.142]], "elements": ["Si", "Si", "Si", "Si", "Si", "Si", "Ni", "Ni", "Ni", "Ni", "Ni", "Ni", "Ni", "Ni", "Ni", "Ni", "Ni", "Ni", "Si", "Si", "Si", "Si", "Si", "Si", "Si", "Si", "Si", "Si", "Si", "Si", "Ni", "Ni", "Ni", "Ni", "Ni", "Ni", "Ni", "Ni", "Ni", "Ni", "Ni", "Ni", "Si", "Si", "Si", "Si", "Si", "Si", "Si", "Si", "Si", "Si", "Si", "Si", "Ni", "Ni", "Ni", "Ni", "Ni", "Ni", "Ni", "Ni", "Ni", "Ni", "Ni", "Ni", "Si", "Si", "Si", "Si", "Si", "Si", "Si", "Si", "Si", "Si", "Si", "Si", "Ni", "Ni", "Ni", "Ni", "Ni", "Ni", "Ni", "Ni", "Ni", "Ni", "Ni", "Ni", "Si", "Si", "Si", "Si", "Si", "Si", "Si", "Si", "Si", "Si", "Si", "Si", "Ni", "Ni", "Ni", "Ni", "Ni", "Ni", "Ni", "Ni", "Ni", "Ni", "Ni", "Ni", "Si", "Si", "Si", "Si", "Si", "Si", "Ti", "Ti", "Ti", "Ti", "Ti", "Ti", "Ti", "Ti", "Ti", "Ti", "Ti", "Ti", "Ti", "Ti", "Ti", "Ti", "Ti", "Ti", "Ti", "Ti", "Ti", "Ti", "Ti", "Ti", "Ti", "Ti", "Ti", "Ti", "Ti", "Ti", "Ti", "Ti", "Ti", "Ti", "Ti", "Ti", "Ti", "Ti", "Ti", "Ti", "Ti", "Ti", "Ti", "Ti", "Ti", "Ti", "Ti", "Ti", "Ti", "Ti", "Ti", "Ti", "Ti", "Ti", "Ti", "Ti", "Ti", "Ti", "Ti", "Ti", "Ti", "Ti", "Ti", "Ti", "Ti", "Ti", "Ti", "Ti", "Ti", "Ti", "Ti", "Ti", "Ti", "Ti", "Ti", "Ti"], "positions_angstrom": [[-11.058, -3.52, 5.5], [-11.058, -9.069, 5.5], [-11.058, 2.029, 5.5], [-15.26, -4.805, 5.5], [-6.857, 0.744, 5.5], [-6.857, -4.805, 5.5], [-13.059, -4.523, 5.808], [-4.656, 1.026, 5.808], [-4.656, -4.523, 5.808], [-8.858, -3.802, 5.809], [-8.858, -9.351, 5.809], [-8.858, 1.747, 5.809], [-5.926, -6.468, 6.818], [-14.329, -6.468, 6.818], [-5.926, -0.919, 6.818], [-10.128, -1.857, 6.818], [-10.128, -7.406, 6.818], [-1.725, -1.857, 6.818], [-7.805, -7.725, 6.86], [-7.805, 3.372, 6.86], [-7.805, -2.176, 6.86], [-12.006, -0.599, 6.86], [-12.006, -6.148, 6.86], [-3.604, -0.599, 6.86], [-13.883, -3.147, 7.312], [-5.48, 2.402, 7.312], [-5.48, -3.147, 7.312], [-9.682, -5.179, 7.312], [-1.278, 0.37, 7.312], [-9.682, 0.37, 7.312], [-15.767, -4.486, 7.772], [-7.364, 1.062, 7.772], [-7.364, -4.486, 7.772], [-11.566, -3.838, 7.771], [-3.162, 1.711, 7.771], [-3.162, -3.838, 7.771], [-8.595, -1.046, 8.78], [-8.595, -6.595, 8.78], [-8.595, 4.503, 8.78], [-12.796, -1.729, 8.78], [-12.796, -7.278, 8.78], [-4.393, -1.729, 8.78], [-10.498, -2.312, 9.03], [-10.498, -7.86, 9.03], [-2.095, -2.312, 9.03], [-6.296, -6.013, 9.03], [-14.699, -6.013, 9.03], [-6.296, -0.464, 9.03], [-8.058, -8.788, 9.457], [-8.058, 2.309, 9.457], [-8.058, -3.24, 9.457], [-12.26, -5.084, 9.457], [-3.857, 0.465, 9.457], [-3.857, -5.084, 9.457], [-9.962, -4.504, 9.715], [-9.962, -10.053, 9.715], [-9.962, 1.045, 9.715], [-14.164, -3.82, 9.715], [-5.76, 1.729, 9.715], [-5.76, -3.82, 9.715], [-11.187, -1.048, 10.767], [-11.298, -6.603, 10.808], [-2.801, -1.043, 10.76], [-7.0, -7.287, 10.752], [-7.044, 3.834, 10.859], [-7.018, -1.735, 10.817], [-13.121, -2.279, 11.047], [-13.132, -7.93, 11.03], [-4.724, -2.323, 11.133], [-8.89, -0.421, 11.041], [-8.967, -6.017, 11.085], [-0.491, -0.388, 11.059], [-10.679, -3.25, 11.47], [-10.766, -8.904, 11.504], [-10.703, 2.299, 11.468], [-14.894, -5.032, 11.525], [-6.542, 0.496, 11.527], [-6.516, -5.066, 11.497], [-12.652, -4.406, 11.735], [-4.268, 0.988, 11.771], [-4.178, -4.527, 11.743], [-8.38, -3.852, 11.706], [-8.377, -9.331, 11.786], [-8.394, 1.769, 11.776], [-5.454, -6.547, 12.774], [-13.722, -6.56, 12.705], [-5.568, -1.026, 12.831], [-9.453, -1.829, 12.74], [-9.908, -7.297, 12.732], [-9.585, 3.825, 12.747], [-7.707, -7.466, 12.918], [-7.326, 3.259, 13.234], [-7.056, -2.654, 13.104], [-11.446, -0.552, 12.98], [-11.52, -5.751, 13.093], [-3.162, -0.666, 12.979], [-13.425, -3.267, 13.616], [-4.969, 2.442, 13.617], [-4.72, -4.626, 14.257], [-8.831, -3.63, 14.574], [-9.237, -10.549, 13.542], [-8.998, 0.418, 13.535], [-15.754, -3.766, 14.416], [-6.768, 1.077, 13.967], [-7.009, -4.895, 13.929], [-11.108, -3.581, 13.762], [-11.292, -9.586, 13.836], [-10.926, 1.598, 13.659], [-9.956, -5.749, 14.766], [-8.249, 4.589, 14.843], [-7.825, -1.163, 14.664], [-12.46, -1.489, 14.793], [-12.189, -7.136, 14.762], [-4.106, -2.186, 14.485], [-10.172, -1.597, 14.91], [-9.803, -8.123, 14.815], [-1.82, -2.242, 14.944], [-6.458, -7.056, 14.835], [-14.339, -5.683, 14.694], [-4.714, 0.116, 14.63], [-9.22, 3.635, 17.12], [-3.612, -0.992, 16.715], [-3.371, -3.877, 16.46], [-6.4, -0.058, 16.552], [-6.19, -2.995, 15.819], [-5.505, -5.7, 16.708], [-9.07, 0.8, 16.252], [-8.62, -2.15, 16.864], [-8.223, -5.056, 16.648], [-7.914, -7.984, 16.734], [-11.282, -1.069, 17.05], [-10.873, -3.961, 16.364], [-10.424, -6.972, 16.968], [-9.834, -10.263, 16.278], [-13.656, -3.33, 16.362], [-12.987, -6.044, 16.857], [-3.99, 1.934, 16.405], [-15.64, -5.34, 16.822], [-6.595, 2.96, 16.069], [-2.062, -0.283, 18.93], [-4.799, 0.55, 18.878], [-4.368, -2.438, 18.834], [-7.503, 1.562, 18.673], [-6.869, -1.387, 18.913], [-6.599, -4.177, 18.718], [-10.222, 2.108, 18.962], [-9.504, -0.534, 18.958], [-9.316, -3.606, 18.937], [-8.677, -6.485, 19.012], [-12.403, 0.313, 19.03], [-11.954, -2.79, 18.899], [-11.354, -5.488, 18.969], [-10.994, -8.638, 18.934], [-6.071, -7.298, 18.891], [-14.11, -4.567, 18.954], [-13.575, -7.775, 18.818], [-8.397, -9.438, 18.94], [-7.637, 4.382, 19.088], [-9.504, 3.741, 21.287], [-3.754, -0.932, 21.287], [-3.312, -3.853, 21.287], [-6.408, -0.056, 21.287], [-5.966, -2.976, 21.287], [-5.523, -5.897, 21.287], [-9.061, 0.82, 21.287], [-8.619, -2.1, 21.287], [-8.177, -5.021, 21.287], [-7.735, -7.941, 21.287], [-11.273, -1.224, 21.287], [-10.83, -4.145, 21.287], [-10.388, -7.065, 21.287], [-9.946, -9.986, 21.287], [-13.484, -3.268, 21.287], [-13.042, -6.189, 21.287], [-4.197, 1.988, 21.287], [-15.695, -5.313, 21.287], [-6.85, 2.864, 21.287], [-2.133, -0.543, 23.6], [-4.786, 0.333, 23.6], [-4.344, -2.587, 23.6], [-7.44, 1.21, 23.6], [-6.998, -1.711, 23.6], [-6.555, -4.631, 23.6], [-10.093, 2.086, 23.6], [-9.651, -0.835, 23.6], [-9.209, -3.755, 23.6], [-8.767, -6.676, 23.6], [-12.305, 0.041, 23.6], [-11.862, -2.879, 23.6], [-11.42, -5.8, 23.6], [-10.978, -8.72, 23.6], [-6.113, -7.552, 23.6], [-14.074, -4.923, 23.6], [-13.632, -7.844, 23.6], [-8.324, -9.596, 23.6], [-7.882, 4.13, 23.6]]}, "notes_on_the_results": {"warnings": ["Relaxed from where they part, the two sides would give 4.40 J/m². The work to part is less, since a side lies lower when it's relaxed as it was first made.", "By PET-MAD's energies of known phases, these two would react, by 0.54 eV an atom. This is their contact before any new phase has grown."]}, "run_times": ["search of a film's placings with PET-MAD (196 atoms): 534 s on 16 vCPUs (AMD EPYC).", "r²SCAN+rVV10 relaxation of a slab, 5 runs (76 to 196 atoms): 147 to 1,330 s each on 16 vCPUs (Intel Xeon)."]}